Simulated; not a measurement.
{"material": "Nb₃Ge on 4H-SiC(0001)", "family": "contacts to silicon carbide", "design": {"semiconductor": "4H-SiC", "face": "(0001)", "contact": "Nb3Ge"}, "name": "Nb₃Ge on 4H-SiC(0001)", "semiconductor": "4H-SiC", "semiconductor_face": "(0001)", "contact": "Nb3Ge", "contact_structure": "A15", "contact_space_group": "Pm-3n", "spin": "none, so any magnetic order is left out", "terminating_element": null, "segregated_element": null, "method": "Periodic cells of alternating semiconductor and contact, each with two interfaces and its own orientation of the contact, which takes the strain. The learned potential PET-MAD chose each cell's endings and arrangement. Our DFT code then relaxed all but the semiconductor's middle in r²SCAN (PAW, 480 eV). A barrier joins r²SCAN's Fermi level to the bulk's HSE06 band edges through the electrostatic potential in that middle, with spin–orbit coupling in the valence edge. It is the named face's, and the interface energy is the mean of that face's and the opposite one's. The interface energy is against the bulk semiconductor and the strained contact, whose strain energy is the learned potential's, at the chemical potentials given, which are in the middle of any range that is left free, and against the pure element for any added atoms. That with no reservoir has each cell at the potentials that favour it least, of those that the two crystals allow. A relaxation has settled once its forces are under 0.12 eV/Å and the next step promises under 0.03 eV, or once they are under 0.35 eV/Å and two steps have gained under 0.03 eV.", "check_against_measurements": {"summary": "This method failed its comparison with measurements on such contacts. Against 8 published barriers of cleanly laid or reacted contacts on bare 6H-SiC, it was 0.39 eV off (root mean square), and 0.18 eV too high on average. Seven more, on oxygen-covered 3C-SiC, were 0.71 eV too low. Over all 15, the difference between two contacts was 0.51 eV off, which is worse than the 0.41 eV of predicting none, and had the right sign in only 12 of 23 pairs that differ by 0.2 eV or more. Most compounds, and interface energies, are unchecked. The calculated gaps are 0.11 to 0.14 eV under the measured ones in Hara's thesis (Kyoto University). So these values are this method's, and aren't known to be a real contact's.", "properties": {}}, "notes": ["with one cell, the barrier is that of the arrangement found, and another search could give a different one", "on this polar face the barrier is rough, as the potential's slope in the semiconductor's middle is followed in a straight line to the face", "every interface is clean and at 0 K; the search lets the outer 3 to 4 Å of each crystal mix, which for a reactive metal can take up most or all of the contact, as that may be only 11 Å thick", "the search is short and can miss the lowest arrangement, and the barriers have no image lowering or band bending", "the k-mesh is shifted to leave out the zone's centre, so states at a band's very edge aren't sampled; a negative barrier means that the Fermi level lies in the band, and its size is rough", "VASP supplied the band edges' small steps from the k-mesh to the true extrema, and the spin–orbit shift", "the search could add or remove outer atoms, so the element that meets the contact needn't be the one that usually ends this face"], "electron_barrier_eV": 1.05, "hole_barrier_eV": 2.09, "hse06_band_gap_eV": 3.14, "interface_energy_J_per_m2": 1.75, "interface_energy_with_no_reservoir_J_per_m2": 1.92, "values_are": "means over the cells", "cells_without_a_result": 0, "barrier_standard_error_eV": 0.27, "barrier_standard_error_is": "from the 0.27 eV by which such a contact's cells usually scatter", "chemical_potentials_against_the_elements_eV": {"Si": -0.36, "C": -0.36, "Nb": -0.22, "Ge": -0.67}, "cells": [{"contact_face": "(210)", "contact_strains_percent": [6.9, 3.5], "area_angstrom2": 65.5, "formula": "C67Ge11Nb36Si65", "electron_barrier_eV": 1.05, "hole_barrier_eV": 2.09, "interface_energy_J_per_m2": 1.75, "rough_electron_barrier_at_the_opposite_face_eV": 1.64, "k_mesh": [6, 2, 1], "largest_force_eV_per_angstrom": 0.047, "relaxation_settled": true, "thickest_mixed_layer_angstrom": 0.1, "contact_atoms": 47, "contact_atoms_over_3.6_angstrom_from_the_semiconductors": 27, "structure_from_the_learned_potential": {"lattice_angstrom": [[0.0, 5.327, 0.0], [-12.303, 0.0, 0.0], [-0.514, -0.674, 33.731]], "species": ["Nb", "Nb", "Nb", "Ge", "Nb", "Nb", "Nb", "Ge", "Nb", "Ge", "Nb", "Nb", "Nb", "Nb", "Nb", "Si", "C", "C", "C", "C", "C", "C", "C", "C", "Si", "Si", "Si", "Si", "Si", "Si", "Si", "Si", "C", "C", "C", "C", "C", "C", "C", "C", "Si", "Si", "Si", "Si", "Si", "Si", "Si", "Si", "C", "C", "C", "C", "C", "C", "C", "C", "Si", "Si", "Si", "Si", "Si", "Si", "Si", "Si", "C", "C", "C", "C", "C", "C", "C", "C", "Si", "Si", "Si", "Si", "Si", "Si", "Si", "Si", "C", "C", "C", "C", "C", "C", "C", "C", "Si", "Si", "Si", "Si", "Si", "Si", "Si", "Si", "C", "C", "C", "C", "C", "C", "C", "C", "Si", "Si", "Si", "Si", "Si", "Si", "Si", "Si", "C", "C", "C", "C", "C", "C", "C", "C", "Si", "Si", "Si", "Si", "Si", "Si", "Si", "Si", "C", "C", "C", "C", "C", "C", "C", "Si", "Si", "Si", "Si", "C", "Si", "Si", "Si", "Si", "Nb", "C", "C", "Nb", "C", "Nb", "Nb", "Nb", "Ge", "Nb", "Ge", "Nb", "Nb", "Nb", "Nb", "Ge", "Nb", "Nb", "Ge", "Nb", "Nb", "Nb", "Ge", "Nb", "Nb", "Nb", "Ge", "Nb", "Nb", "Nb", "Ge", "Nb", "Nb", "Nb", "Ge"], "cartesian_positions_angstrom": [[-4.271, 2.914, -15.14], [-9.091, 1.724, -14.657], [-9.146, 4.356, -14.693], [-3.071, 0.223, -14.697], [-6.104, 0.311, -14.493], [-0.053, 0.234, -14.748], [-1.693, 2.82, -14.347], [-6.658, 2.958, -13.597], [-11.512, 2.995, -12.991], [-10.576, 0.376, -12.811], [-4.215, 1.566, -12.424], [-4.268, 4.203, -12.402], [-1.31, 0.245, -12.346], [-7.621, 0.693, -12.11], [-9.04, 3.467, -12.0], [-1.869, 2.949, -11.948], [-6.125, 5.332, -10.47], [-7.716, 2.558, -10.4], [-0.068, 0.026, -10.391], [-10.758, 2.675, -10.502], [-3.075, 0.058, -10.487], [-4.602, 2.706, -10.421], [-9.15, 5.231, -10.387], [-1.547, 2.701, -10.166], [-6.13, 1.785, -9.806], [-12.27, 1.787, -9.798], [-10.818, 4.445, -9.847], [-7.619, 4.361, -9.755], [-9.265, 1.694, -9.796], [-4.609, 4.47, -9.769], [-3.097, 1.803, -9.713], [-1.549, 4.497, -9.691], [-12.286, 1.782, -7.876], [-6.15, 1.767, -7.895], [-10.768, 4.437, -7.918], [-7.67, 4.413, -7.872], [-9.245, 1.749, -7.896], [-4.612, 4.445, -7.879], [-3.093, 1.774, -7.836], [-1.551, 4.472, -7.817], [-9.238, 3.536, -7.275], [-7.692, 0.878, -7.265], [-12.298, 3.555, -7.249], [-6.143, 3.536, -7.24], [-10.772, 0.872, -7.247], [-4.623, 0.888, -7.23], [-1.531, 0.914, -7.221], [-3.078, 3.558, -7.226], [-12.301, 3.555, -5.351], [-1.533, 0.9, -5.333], [-9.232, 3.547, -5.37], [-10.764, 0.882, -5.35], [-6.145, 3.547, -5.35], [-7.692, 0.882, -5.364], [-3.081, 3.554, -5.34], [-4.621, 0.886, -5.342], [-10.765, 4.436, -4.727], [-12.298, 1.78, -4.722], [-7.693, 4.433, -4.735], [-9.228, 1.773, -4.733], [-4.614, 4.44, -4.717], [-6.158, 1.772, -4.724], [-1.536, 4.444, -4.725], [-3.077, 1.776, -4.72], [-10.765, 4.44, -2.836], [-12.303, 1.776, -2.836], [-7.69, 4.44, -2.836], [-9.227, 1.776, -2.836], [-4.614, 4.44, -2.836], [-6.152, 1.776, -2.836], [-1.538, 4.44, -2.836], [-3.076, 1.776, -2.836], [-9.227, 5.327, -2.205], [-10.765, 2.664, -2.205], [-6.152, 5.327, -2.205], [-7.69, 2.664, -2.205], [-3.076, 5.327, -2.205], [-4.614, 2.664, -2.205], [0.0, 0.0, -2.205], [-1.538, 2.664, -2.205], [-9.227, 5.327, -0.312], [-10.765, 2.664, -0.312], [-6.152, 5.327, -0.312], [-7.69, 2.664, -0.312], [-3.076, 5.327, -0.312], [-4.614, 2.664, -0.312], [0.0, 0.0, -0.312], [-1.538, 2.664, -0.312], [-10.765, 4.44, 0.312], [-12.303, 1.776, 0.312], [-7.69, 4.44, 0.312], [-9.227, 1.776, 0.312], [-4.614, 4.44, 0.312], [-6.152, 1.776, 0.312], [-1.538, 4.44, 0.312], [-3.076, 1.776, 0.312], [-10.765, 4.44, 2.199], [-12.303, 1.776, 2.199], [-7.69, 4.44, 2.199], [-9.227, 1.776, 2.199], [-4.614, 4.44, 2.199], [-6.152, 1.776, 2.199], [-1.538, 4.44, 2.199], [-3.076, 1.776, 2.199], [-12.303, 3.552, 2.83], [-1.538, 0.888, 2.83], [-9.227, 3.552, 2.83], [-10.765, 0.888, 2.83], [-6.152, 3.552, 2.83], [-7.69, 0.888, 2.83], [-3.076, 3.552, 2.83], [-4.614, 0.888, 2.83], [-12.307, 3.561, 4.732], [-1.532, 0.884, 4.729], [-9.214, 3.557, 4.744], [-10.758, 0.908, 4.734], [-6.166, 3.557, 4.735], [-7.709, 0.885, 4.752], [-3.075, 3.546, 4.722], [-4.624, 0.872, 4.713], [-10.752, 4.455, 5.317], [-12.298, 1.786, 5.333], [-7.69, 4.445, 5.401], [-9.228, 1.796, 5.393], [-4.616, 4.422, 5.345], [-6.158, 1.772, 5.328], [-1.55, 4.438, 5.349], [-3.089, 1.759, 5.313], [-6.152, 1.756, 7.182], [-3.093, 1.73, 7.175], [-10.754, 4.489, 7.187], [-12.294, 1.813, 7.23], [-1.568, 4.439, 7.255], [-4.598, 4.402, 7.239], [-7.686, 4.437, 7.357], [-12.296, 0.018, 7.755], [-1.6, 2.627, 7.758], [-4.609, 2.592, 7.846], [-6.093, 0.008, 7.876], [-9.245, 1.841, 7.347], [-3.124, 0.012, 7.917], [-9.264, 0.041, 7.915], [-10.812, 2.778, 7.898], [-7.611, 2.623, 7.969], [-1.256, 4.306, 9.776], [-11.347, 3.239, 9.754], [-3.229, -0.005, 9.795], [-0.393, 1.601, 9.838], [-7.276, 2.594, 9.815], [-7.688, 4.857, 9.994], [-4.886, 3.752, 10.229], [-5.01, 1.115, 10.238], [-10.611, 5.072, 10.345], [-9.658, 2.328, 10.652], [-2.385, 2.49, 11.464], [-7.258, 2.33, 11.906], [-2.776, 5.121, 11.99], [-12.026, 3.492, 12.255], [-8.938, 4.923, 12.4], [-6.049, 5.007, 12.462], [-12.036, 0.836, 12.431], [-4.748, 2.346, 12.883], [-9.645, 2.253, 13.483], [-2.275, 2.261, 14.1], [-10.3, 4.916, 14.587], [-7.169, 3.638, 14.653], [-1.105, 4.89, 14.539], [-7.175, 0.984, 14.656], [-4.09, 4.978, 14.542], [-12.103, 2.273, 15.092], [-4.761, 2.293, 15.734], [-9.654, 2.284, 16.306], [-5.384, 4.958, 16.85], [-2.301, 3.613, 16.774], [-8.381, 4.986, 16.853], [-2.326, 0.949, 16.775], [-11.502, 4.957, 16.78], [-7.189, 2.302, 17.39], [-12.061, 2.292, 17.904]]}, "structure_relaxed_in_r2scan": {"lattice_angstrom": [[0.0, 5.327, 0.0], [-12.303, 0.0, 0.0], [-0.631, -0.636, 33.749]], "species": ["Nb", "Nb", "Nb", "Ge", "Nb", "Nb", "Nb", "Ge", "Nb", "Ge", "Nb", "Nb", "Nb", "Nb", "Nb", "Si", "C", "C", "C", "C", "C", "C", "C", "C", "Si", "Si", "Si", "Si", "Si", "Si", "Si", "Si", "C", "C", "C", "C", "C", "C", "C", "C", "Si", "Si", "Si", "Si", "Si", "Si", "Si", "Si", "C", "C", "C", "C", "C", "C", "C", "C", "Si", "Si", "Si", "Si", "Si", "Si", "Si", "Si", "C", "C", "C", "C", "C", "C", "C", "C", "Si", "Si", "Si", "Si", "Si", "Si", "Si", "Si", "C", "C", "C", "C", "C", "C", "C", "C", "Si", "Si", "Si", "Si", "Si", "Si", "Si", "Si", "C", "C", "C", "C", "C", "C", "C", "C", "Si", "Si", "Si", "Si", "Si", "Si", "Si", "Si", "C", "C", "C", "C", "C", "C", "C", "C", "Si", "Si", "Si", "Si", "Si", "Si", "Si", "Si", "C", "C", "C", "C", "C", "C", "C", "Si", "Si", "Si", "Si", "C", "Si", "Si", "Si", "Si", "Nb", "C", "C", "Nb", "C", "Nb", "Nb", "Nb", "Ge", "Nb", "Ge", "Nb", "Nb", "Nb", "Nb", "Ge", "Nb", "Nb", "Ge", "Nb", "Nb", "Nb", "Ge", "Nb", "Nb", "Nb", "Ge", "Nb", "Nb", "Nb", "Ge", "Nb", "Nb", "Nb", "Ge"], "cartesian_positions_angstrom": [[-4.223, 2.937, -15.167], [-9.079, 1.744, -14.605], [-9.104, 4.364, -14.686], [-3.052, 0.24, -14.705], [-6.068, 0.282, -14.471], [-0.06, 0.224, -14.742], [-1.709, 2.849, -14.331], [-6.623, 2.951, -13.607], [-11.455, 2.97, -12.976], [-10.61, 0.29, -12.848], [-4.205, 1.583, -12.457], [-4.234, 4.213, -12.416], [-1.321, 0.207, -12.351], [-7.56, 0.653, -12.087], [-9.005, 3.514, -11.981], [-1.76, 2.936, -11.947], [-6.097, 5.331, -10.468], [-7.717, 2.547, -10.389], [-0.057, 0.033, -10.381], [-10.763, 2.677, -10.498], [-3.056, 0.042, -10.471], [-4.583, 2.694, -10.428], [-9.165, 5.26, -10.41], [-1.547, 2.696, -10.15], [-6.113, 1.787, -9.812], [-12.268, 1.788, -9.788], [-10.819, 4.441, -9.847], [-7.613, 4.361, -9.786], [-9.261, 1.711, -9.78], [-4.588, 4.456, -9.774], [-3.091, 1.792, -9.708], [-1.532, 4.492, -9.681], [-12.287, 1.79, -7.866], [-6.144, 1.767, -7.897], [-10.764, 4.446, -7.914], [-7.67, 4.418, -7.892], [-9.244, 1.756, -7.886], [-4.607, 4.441, -7.881], [-3.09, 1.769, -7.829], [-1.547, 4.467, -7.81], [-9.236, 3.544, -7.28], [-7.688, 0.882, -7.274], [-12.292, 3.559, -7.246], [-6.141, 3.536, -7.252], [-10.773, 0.882, -7.245], [-4.62, 0.883, -7.23], [-1.527, 0.911, -7.219], [-3.077, 3.556, -7.224], [-12.298, 3.557, -5.345], [-1.535, 0.9, -5.329], [-9.227, 3.55, -5.368], [-10.764, 0.884, -5.346], [-6.148, 3.546, -5.354], [-7.69, 0.882, -5.367], [-3.08, 3.554, -5.334], [-4.621, 0.883, -5.338], [-10.762, 4.44, -4.728], [-12.298, 1.78, -4.723], [-7.69, 4.436, -4.736], [-9.227, 1.774, -4.736], [-4.616, 4.437, -4.72], [-6.156, 1.771, -4.728], [-1.534, 4.445, -4.725], [-3.078, 1.776, -4.72], [-10.765, 4.44, -2.836], [-12.303, 1.776, -2.836], [-7.69, 4.44, -2.836], [-9.227, 1.776, -2.836], [-4.614, 4.44, -2.836], [-6.152, 1.776, -2.836], [-1.538, 4.44, -2.836], [-3.076, 1.776, -2.836], [-9.227, 5.327, -2.205], [-10.765, 2.664, -2.205], [-6.152, 5.327, -2.205], [-7.69, 2.664, -2.205], [-3.076, 5.327, -2.205], [-4.614, 2.664, -2.205], [0.0, 0.0, -2.205], [-1.538, 2.664, -2.205], [-9.227, 5.327, -0.312], [-10.765, 2.664, -0.312], [-6.152, 5.327, -0.312], [-7.69, 2.664, -0.312], [-3.076, 5.327, -0.312], [-4.614, 2.664, -0.312], [0.0, 0.0, -0.312], [-1.538, 2.664, -0.312], [-10.765, 4.44, 0.312], [-12.303, 1.776, 0.312], [-7.69, 4.44, 0.312], [-9.227, 1.776, 0.312], [-4.614, 4.44, 0.312], [-6.152, 1.776, 0.312], [-1.538, 4.44, 0.312], [-3.076, 1.776, 0.312], [-10.765, 4.44, 2.199], [-12.303, 1.776, 2.199], [-7.69, 4.44, 2.199], [-9.227, 1.776, 2.199], [-4.614, 4.44, 2.199], [-6.152, 1.776, 2.199], [-1.538, 4.44, 2.199], [-3.076, 1.776, 2.199], [-12.303, 3.552, 2.83], [-1.538, 0.888, 2.83], [-9.227, 3.552, 2.83], [-10.765, 0.888, 2.83], [-6.152, 3.552, 2.83], [-7.69, 0.888, 2.83], [-3.076, 3.552, 2.83], [-4.614, 0.888, 2.83], [-12.306, 3.562, 4.727], [-1.534, 0.878, 4.731], [-9.22, 3.559, 4.739], [-10.755, 0.904, 4.72], [-6.162, 3.556, 4.727], [-7.705, 0.887, 4.745], [-3.073, 3.539, 4.727], [-4.619, 0.879, 4.711], [-10.756, 4.457, 5.322], [-12.295, 1.781, 5.316], [-7.688, 4.444, 5.394], [-9.23, 1.796, 5.39], [-4.615, 4.428, 5.341], [-6.157, 1.775, 5.331], [-1.548, 4.429, 5.365], [-3.085, 1.756, 5.341], [-6.162, 1.775, 7.176], [-3.093, 1.725, 7.219], [-10.767, 4.492, 7.186], [-12.286, 1.805, 7.196], [-1.566, 4.419, 7.288], [-4.605, 4.415, 7.213], [-7.688, 4.435, 7.344], [-12.298, 0.033, 7.796], [-1.572, 2.587, 7.803], [-4.625, 2.616, 7.878], [-6.096, 0.025, 7.882], [-9.249, 1.836, 7.335], [-3.141, -0.009, 7.946], [-9.267, 0.04, 7.903], [-10.82, 2.776, 7.886], [-7.631, 2.623, 7.976], [-1.278, 4.306, 9.783], [-11.339, 3.221, 9.722], [-3.314, -0.11, 9.821], [-0.328, 1.591, 10.007], [-7.357, 2.512, 9.841], [-7.688, 4.931, 10.048], [-4.929, 3.664, 10.334], [-5.062, 1.066, 10.268], [-10.568, 5.067, 10.374], [-9.636, 2.41, 10.706], [-2.384, 2.447, 11.507], [-7.22, 2.378, 11.972], [-2.834, 5.097, 12.012], [-12.026, 3.567, 12.454], [-8.962, 4.954, 12.46], [-6.091, 5.049, 12.53], [-11.963, 0.892, 12.524], [-4.775, 2.363, 12.929], [-9.593, 2.296, 13.552], [-2.334, 2.309, 14.151], [-10.326, 4.975, 14.667], [-7.22, 3.662, 14.698], [-1.155, 4.969, 14.586], [-7.217, 1.005, 14.719], [-4.127, 5.002, 14.59], [-12.161, 2.333, 15.097], [-4.822, 2.334, 15.755], [-9.713, 2.361, 16.371], [-5.468, 4.995, 16.853], [-2.4, 3.657, 16.78], [-8.475, 5.03, 16.903], [-2.431, 0.993, 16.789], [-11.577, 4.996, 16.844], [-7.268, 2.338, 17.393], [-12.18, 2.326, 17.936]]}}], "notes_on_the_results": {"notes": ["the search could add or remove atoms at the chemical potentials given, as if from a reservoir, and the interface energy includes what that gained; had the two crystals been their only source, with pure elements left over, the same cells would give 1.92 J/m², or less if those elements reacted in turn"]}, "run_times": ["structure search with the learned potential PET-MAD (179 atoms): 1,365 s on 16 vCPUs (AMD EPYC).", "r²SCAN relaxation in our DFT code (179 atoms): 478 s on 16 vCPUs (Intel Xeon).", "r²SCAN single point in our DFT code (179 atoms): 454 s on 16 vCPUs (AMD EPYC)."]}